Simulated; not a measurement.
{"formula": "Mg(H2PO4)2·2H2O", "space_group": "P2_1/c", "property": "quasiparticle band gap", "method": {"name": "G₀W₀ from r²SCAN, without phonons or spin–orbit coupling", "program": "dft", "known_error": "In our tests on 11 crystals to which it gave over 7 eV, G₀W₀ from r²SCAN missed the measured band gap by 0.45 eV on average and by up to 0.9, and was too wide in all five oxides and too narrow in three of four fluorides."}, "notes": ["Excitons absorb light below this gap: by some tens of meV in a covalent semiconductor, by up to several tenths of an eV in an oxide, and by 1 to 4 eV where molecular ions or separate groups, such as NO₂⁻ or VO₄³⁻, hold them.", "The DFT code gives the quasiparticle levels, and our own scripts extrapolate them in plane waves and k-points and interpolate them onto a denser mesh of k-points.", "Coordinates of k are in the reciprocal axes of the conventional cell."], "caution": "Some of these results are doubtful; see the notes after them.", "values": {"band_gap_eV": 9.57, "gap_type": "indirect, but nearly direct", "valence_top_at": "near k = (0.21, 0.06, −0.47)", "conduction_bottom_at": "Γ", "least_direct_gap_eV": 9.62, "least_direct_gap_at": "Γ", "numerical_error_eV": 0.09, "quasiparticle_weight_at_valence_top": 0.82, "quasiparticle_weight_at_conduction_bottom": 0.88, "gap_between_the_same_states_in_r²SCAN_eV": 6.41, "gap_between_the_same_states_with_bare_exchange_eV": 16.3}, "structure": {"cell": {"a": 5.225, "b": 9.89, "c": 8.53, "beta": 123.78}, "sites": [["Mg", "2a", 0, 0, 0], ["H", "4e", 0.1164, 0.2182, 0.5046], ["H", "4e", 0.4021, 0.5759, 0.3361], ["H", "4e", 0.4153, 0.0465, 0.7287], ["H", "4e", 0.4659, 0.6125, 0.1055], ["P", "4e", 0.1019, 0.714, 0.8425], ["O", "4e", 0.0069, 0.163, 0.8519], ["O", "4e", 0.1288, 0.1614, 0.6063], ["O", "4e", 0.1246, 0.6336, 0.3622], ["O", "4e", 0.4229, 0.6471, 0.9834], ["O", "4e", 0.4681, 0.0355, 0.2036]], "relaxed_in": "r²SCAN+rVV10", "starting_structure": "a calculated one from the Materials Project"}, "ground_state": {"method": "r²SCAN+rVV10", "program": "dft", "energy_above_hull_meV_per_atom": 0, "band_gap_eV": 6.32, "magnetic_order": "none"}, "notes_on_the_results": {"notes": ["G₀W₀ starts from r²SCAN without rVV10, whose gap on this structure is 6.41 eV.", "Other k-points, in another valley or along a flat band, lie so near an edge in energy that whether the gap is direct is too close to tell. Taken at face value, the valence band is 0.03 eV lower at the zone-boundary point k = (0, 0.5, 0.5) than at a point near k = (0.21, 0.06, −0.47).", "On 20 k-points, with the screening and the empty bands cut off at 100 eV, G₀W₀'s gap is an unconverged 8.93 eV. Extrapolating the mesh, from 8 and 20 points, changes that by 0.00 eV. Extrapolating the basis, by runs with harder PAW files and cutoffs of up to 260 eV on a coarser mesh, and by a remainder that is fitted to higher cutoffs in small cells, changes it by +0.64 eV. The numerical error is about ±0.09 eV, mostly from the basis.", "Leaving out phonons usually makes so wide a gap wider than the real one, but G₀W₀ itself can fall short here, and the two errors then partly cancel: against measured gaps with the phonons' narrowing removed, G₀W₀ from r²SCAN was 0.3 eV too narrow in MgO and 0.9 in LiF."]}, "run_times": {"this_property": ["G₀W₀@r²SCAN quasiparticle energies with their ground state, 4 runs (42 atoms): from 29 s (2 k-points, 920 bands, 100 eV screening cutoff) to 2.4 min (2 k-points, 1,851 bands, 165 eV screening cutoff) on 4 vCPUs (Intel Xeon), summing to 5.5 min.", "G₀W₀@r²SCAN quasiparticle energies with their ground state, 2 runs (42 atoms): 52 s (20 k-points, 920 bands, 100 eV screening cutoff) and 88 s (2 k-points, 3,576 bands, 260 eV screening cutoff) on 16 vCPUs (Intel Xeon).", "r²SCAN+rVV10 single point with band energies (42 atoms, 36 k-points, bands at 10 k-points): 12 s on 16 vCPUs (Intel Xeon).", "Together these used 63 vCPU-minutes."]}}